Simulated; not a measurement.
{"series": "Core levels after a step on hydroxylated α-Al₂O₃(0001), with 15.3 bridging OH per nm²: ZrCl₄ loses one Cl after another, the first as it arrives from the gas", "what_changes": "the number of ligands already lost", "about": "These values are gathered from the members' own records, and the series may have further members that aren't given here. A pair of members is compared in the methods that have both. The methods disagree on it if two put it in opposite orders, each by more than any stated margin, and it's otherwise too close to tell if one is within that margin. Signs are counted likewise. A percentage is null where the mean size is within the margin. Agreement between methods doesn't show that they're right.", "quantities": [{"quantity": "Zr 3d5/2 binding energy from the clean face's vacuum level, in eV", "methods_and_checks": ["Plane-wave PAW DFT in VASP 6.6.1, as the difference of total energies with and without a core hole, corrected on a surface for the hole's periodic images. Each functional takes the same structure, which r²SCAN+rVV10 in our DFT code relaxed, mostly from a learned potential's proposal. Each element's binding energies are tied to one measured line, so the functionals' agreement on their size shows little, and it's their changes between members that test them. The runs have a frozen core, and on our test molecules r²SCAN's 2p shifts of Al, Si, P and S were on average 6 to 7% larger than all-electron PySCF's, by up to 0.6 eV, and some metals' were off by as large a share or more. A small shift whose initial- and final-state parts nearly cancel can be off by a larger one. A member with unlike atoms of an element gives the sort that its note names. Unless the quantity names an element, that atom can be of another element from one member to the next, as the one that binds comes first. Outside metals each face has its own zero, its vacuum level, so a change of binding energy between faces includes that of their potentials, and spectra wouldn't show it as it stands. Members can differ in their site and coverage, and their own records have the known errors."], "members": [{"member": "0", "note": "3d5/2 of Zr in Cl3Zr, bonded to 3 Cl, and to 3 O of the surface; its own record has a doubt; its sort is unchecked against measurements", "r²SCAN": 186.3, "HSE06": 186.32, "PBEsol": 185.87}, {"member": "1", "note": "3d5/2 of Zr in Cl2Zr, bonded to 2 Cl, and to 3 O of the surface; its own record has a doubt; its sort is unchecked against measurements", "r²SCAN": 185.93, "HSE06": 185.95, "PBEsol": 185.55}, {"member": "2", "note": "3d5/2 of Zr in ClZr, bonded to Cl, and to 3 O of the surface; its own record has a doubt; its sort is unchecked against measurements", "r²SCAN": 185.47, "HSE06": 185.49, "PBEsol": 185.13}], "agreement": {"margin": 0.1, "all methods": {"on_each_member's_sign": {"agree": 3, "disagree": 0}, "on_each_pair's_order": {"agree": 3, "disagree": 0}}, "HSE06 against r²SCAN": {"on_each_member's_sign": {"agree": 3, "disagree": 0}, "on_each_pair's_order": {"agree": 3, "disagree": 0}, "mean_difference": 0.02, "mean_absolute_difference_as_percent_of_the_mean_size": 0.0, "mean_absolute_difference_in_changes_between_members_as_percent_of_their_mean_size": 0.0}, "PBEsol against r²SCAN": {"on_each_member's_sign": {"agree": 3, "disagree": 0}, "on_each_pair's_order": {"agree": 3, "disagree": 0}, "mean_difference": -0.383, "mean_absolute_difference_as_percent_of_the_mean_size": 0.2, "mean_absolute_difference_in_changes_between_members_as_percent_of_their_mean_size": 10.8}}}, {"quantity": "Cl 2p3/2 binding energy from the clean face's vacuum level, in eV", "methods_and_checks": ["Plane-wave PAW DFT in VASP 6.6.1, as the difference of total energies with and without a core hole, corrected on a surface for the hole's periodic images. Each functional takes the same structure, which r²SCAN+rVV10 in our DFT code relaxed, mostly from a learned potential's proposal. Each element's binding energies are tied to one measured line, so the functionals' agreement on their size shows little, and it's their changes between members that test them. The runs have a frozen core, and on our test molecules r²SCAN's 2p shifts of Al, Si, P and S were on average 6 to 7% larger than all-electron PySCF's, by up to 0.6 eV, and some metals' were off by as large a share or more. A small shift whose initial- and final-state parts nearly cancel can be off by a larger one. A member with unlike atoms of an element gives the sort that its note names. Unless the quantity names an element, that atom can be of another element from one member to the next, as the one that binds comes first. Outside metals each face has its own zero, its vacuum level, so a change of binding energy between faces includes that of their potentials, and spectra wouldn't show it as it stands. Members can differ in their site and coverage, and their own records have the known errors."], "members": [{"member": "0", "note": "2p3/2 of Cl in Cl3Zr, bonded to Zr; the mean of 1 at 202.39 and 2 at 202.80 in r²SCAN; its own record has a doubt; its sort is unchecked against measurements", "r²SCAN": 202.66, "HSE06": 202.66, "PBEsol": 202.69}, {"member": "1", "note": "2p3/2 of Cl in Cl2Zr, bonded to Zr; its own record has a doubt; its sort is unchecked against measurements", "r²SCAN": 202.58, "HSE06": 202.6, "PBEsol": 202.61}, {"member": "2", "note": "2p3/2 of Cl in ClZr, bonded to Zr; its own record has a doubt; its sort is unchecked against measurements", "r²SCAN": 202.83, "HSE06": 202.89, "PBEsol": 202.82}], "agreement": {"margin": 0.1, "all methods": {"on_each_member's_sign": {"agree": 3, "disagree": 0}, "on_each_pair's_order": {"agree": 2, "disagree": 0, "too_close_to_tell": 1}}, "HSE06 against r²SCAN": {"on_each_member's_sign": {"agree": 3, "disagree": 0}, "on_each_pair's_order": {"agree": 2, "disagree": 0, "too_close_to_tell": 1}, "mean_difference": 0.0267, "mean_absolute_difference_as_percent_of_the_mean_size": 0.0, "mean_absolute_difference_in_changes_between_members_as_percent_of_their_mean_size": 24.0}, "PBEsol against r²SCAN": {"on_each_member's_sign": {"agree": 3, "disagree": 0}, "on_each_pair's_order": {"agree": 2, "disagree": 0, "too_close_to_tell": 1}, "mean_difference": 0.0167, "mean_absolute_difference_as_percent_of_the_mean_size": 0.0, "mean_absolute_difference_in_changes_between_members_as_percent_of_their_mean_size": 16.0}}}, {"quantity": "shift from the substrate's own line, of a surface atom that the species has changed, in eV", "methods_and_checks": ["Plane-wave PAW DFT in VASP 6.6.1, as the difference of total energies with and without a core hole, corrected on a surface for the hole's periodic images. Each functional takes the same structure, which r²SCAN+rVV10 in our DFT code relaxed, mostly from a learned potential's proposal. Each element's binding energies are tied to one measured line, so the functionals' agreement on their size shows little, and it's their changes between members that test them. The runs have a frozen core, and on our test molecules r²SCAN's 2p shifts of Al, Si, P and S were on average 6 to 7% larger than all-electron PySCF's, by up to 0.6 eV, and some metals' were off by as large a share or more. A small shift whose initial- and final-state parts nearly cancel can be off by a larger one. A member with unlike atoms of an element gives the sort that its note names. Unless the quantity names an element, that atom can be of another element from one member to the next, as the one that binds comes first. Outside metals each face has its own zero, its vacuum level, so a change of binding energy between faces includes that of their potentials, and spectra wouldn't show it as it stands. Members can differ in their site and coverage, and their own records have the known errors."], "members": [{"member": "0", "note": "1s of surface O bonded to 2 Al, and to Zr of the species; its own record has a doubt; its sort is unchecked against measurements", "r²SCAN": -0.11, "HSE06": -0.08, "PBEsol": -0.09}, {"member": "1", "note": "1s of surface O bonded to 2 Al, and to Zr of the species; its own record has a doubt; its sort is unchecked against measurements", "r²SCAN": -0.02, "HSE06": 0.0, "PBEsol": 0.0}, {"member": "2", "note": "1s of surface O bonded to 2 Al, and to Zr of the species; its own record has a doubt; its sort is unchecked against measurements", "r²SCAN": 0.03, "HSE06": 0.07, "PBEsol": 0.05}], "agreement": {"margin": 0.1, "all methods": {"on_each_member's_sign": {"agree": 0, "disagree": 0, "too_close_to_tell": 3}, "on_each_pair's_order": {"agree": 1, "disagree": 0, "too_close_to_tell": 2}}, "HSE06 against r²SCAN": {"on_each_member's_sign": {"agree": 0, "disagree": 0, "too_close_to_tell": 3}, "on_each_pair's_order": {"agree": 1, "disagree": 0, "too_close_to_tell": 2}, "mean_difference": 0.03, "mean_absolute_difference_as_percent_of_the_mean_size": null, "mean_absolute_difference_in_changes_between_members_as_percent_of_their_mean_size": null}, "PBEsol against r²SCAN": {"on_each_member's_sign": {"agree": 0, "disagree": 0, "too_close_to_tell": 3}, "on_each_pair's_order": {"agree": 1, "disagree": 0, "too_close_to_tell": 2}, "mean_difference": 0.02, "mean_absolute_difference_as_percent_of_the_mean_size": null, "mean_absolute_difference_in_changes_between_members_as_percent_of_their_mean_size": null}}}]}